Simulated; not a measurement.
{"formula": "Sr2FeVO6", "space_group": "P4/mmm", "property": "Bader charges", "method": {"name": "r²SCAN+U (U = 2.5 eV on Fe and 1 eV on V), with Bader's analysis of the density", "program": "our DFT code", "known_error": "In our tests on over 100 crystals, our DFT code's and VASP's mean charges of an element differed by 0.01 e in the median, and by about 0.3 e at most, in perchlorates, where our DFT code's match a calculation with all the electrons."}, "notes": ["Sites are numbered by element in the order of the structure's list, and are given only where an element's atoms differ by 0.05 e or more.", "A Bader charge is not an oxidation state: in a salt it's usually smaller, and in an alloy it also counts how the atoms share the space.", "Our own script averages the atoms' charges, and gives any maximum of the density on a bond between two like atoms of a non-metal or metalloid to those atoms.", "Electrons between the atoms, as in an electride, count as an atom's unless the density has a maximum there.", "The remaining notes are on the crystal's structure and ground state.", "r²SCAN+U can choose the wrong magnetic order, or give one to a crystal that really has none."], "caution": "The crystal's structure or ground state is in some doubt; see the notes after the results.", "structure": {"cell": {"a": 3.863, "c": 7.803}, "sites": [["Sr", "2g", 0, 0, 0.2381], ["Fe", "1c", 0.5, 0.5, 0], ["V", "1d", 0.5, 0.5, 0.5], ["O", "2e", 0, 0.5, 0.5], ["O", "2f", 0, 0.5, 0], ["O", "2h", 0.5, 0.5, 0.2679]], "relaxed_in": "r²SCAN+U (U = 2.5 eV on Fe and 1 eV on V)", "starting_structure": "a calculated one from the Alexandria database"}, "values": {"mean_charges_e": {"Sr": 1.63, "Fe": 1.9, "V": 2.36, "O": -1.25}, "charges_of_unlike_sites_e": {"O1": -1.22, "O2": -1.33, "O3": -1.22}, "mean_basin_volumes_Å3": {"Sr": 15.3, "Fe": 7.1, "V": 6.2, "O": 12.1}}, "ground_state": {"method": "r²SCAN+U", "program": "our DFT code", "energy_above_hull_meV_per_atom": 96, "magnetic_order": "antiferromagnetic"}, "notes_on_the_results": {"notes": ["The remaining notes are on the crystal's structure and ground state.", "The crystal comes out as a metal with its U, which suits insulators: a U favours moments, and an order of charges or orbitals that would open a gap can be missed."]}, "run_times": {"this_property": ["Our DFT code, r²SCAN+U single point with Bader charges (20 atoms, 392 k-points, spin-polarised): 25 s on 16 vCPUs (AMD EPYC)."]}}